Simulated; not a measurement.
{"formula": "Lu", "space_group": "P6_3/mmc", "property": "relaxed structure and ground state", "method": {"name": "vdW-DF3-opt2", "program": "VASP 6.6.1", "in_general": "The crystal is relaxed with density functional theory in VASP, a plane-wave PAW code, using vdW-DF3-opt2, a nonlocal van der Waals functional, with spin. DFT starts from a learned potential's guess (PET-MAD or PET-OMat) where that lies near the starting structure, and from the starting structure too where the guess goes far. A few collinear magnetic orders are tried wherever a moment survives, and the relaxation keeps the starting symmetry unless such an order lowers it. All this is at 0 K, for perfectly ordered crystals, without zero-point energy, spin–orbit coupling or a Hubbard U. VASP gives the energies, forces and stresses, and our own optimiser moves the atoms and the cell, with the stress corrected for the finite cutoff."}, "values": {"volume_Å3_per_atom": 27.85, "density_g_per_cm3": 10.43, "formation_energy_eV_per_atom": 0.0, "band_gap_eV": 0.0, "magnetic_order": "none"}, "structure": {"cell": {"a": 3.459, "c": 5.374}, "sites": [["Lu", "2c", "1/3", "2/3", 0.25]], "relaxed_in": "vdW-DF3-opt2", "starting_structure": "a measured one from the Crystallography Open Database", "before_relaxation": {"space_group": "P6_3/mmc", "cell": {"a": 3.51, "c": 5.567}, "sites": [["Lu", "2c", "1/3", "2/3", 0.25]]}}, "measured": ["Measured at an unlisted temperature: a = 3.510 Å and c = 5.567 Å (Harris and Raynor, Journal of the Less-Common Metals 17, 336, 1969; COD 1538083). The relaxed volume is 6.2% smaller."], "notes_on_the_results": {"notes": ["Relaxed Lu: space group P6_3/mmc, 2 atoms in the primitive cell, 27.85 Å³ per atom, 10.43 g/cm³", "Neighbours: Lu has 12 Lu (6 at 3.35 and 6 at 3.46 Å) [anticuboctahedron].", "Formation energy: 0.000 eV per atom, from hcp Lu (space group P6_3/mmc).", "Magnetism: no moments. No lower state came from starting with parallel or opposed spins.", "Band gap (vdW-DF3-opt2): none, so it is a metal. The density of states at the Fermi level, averaged over about 0.1 eV, is 1.60 per eV per atom."]}, "run_times": {"this_calculation": ["VASP, vdW-DF3-opt2 single point, 7 runs (light settings): from 19 s (2 atoms, 847 k-points) to 1.7 min (4 atoms, 504 k-points, spin-polarised) on 16 vCPUs, summing to 5.3 min.", "The learned potential PET-OMat, finite-difference Hessian to precondition DFT's relaxation, 2 runs (2 atoms): 8 to 11 s each on 4 vCPUs (Intel Xeon).", "VASP, vdW-DF3-opt2 relaxation, 2 runs (2 atoms): 75 s (1,008 k-points, 4 steps) and 1.7 min (2,250 k-points, 3 steps) on 16 vCPUs (AMD EPYC).", "VASP, vdW-DF3-opt2 single point with band energies (2 atoms, 968 k-points, bands at 174 k-points): 37 s on 16 vCPUs (AMD EPYC).", "Together these used 2.4 vCPU-hours."]}}